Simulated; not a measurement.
{"formula": "Ba2Ti7O16", "space_group": "R-3", "property": "large polarons", "method": {"name": "r²SCAN, by Fröhlich's model and Feynman's solution of it, from the band masses, the Born charges and the vibrations at Γ", "program": "dft", "known_error": "In our tests on six simple semiconductors and halides, the electrons' coupling lay within 20% of the value that follows from measurements in five (listed by Devreese, arXiv:cond-mat/0004497) and was half of it in CuCl (whose measured phonon we took from memory), and holes, edges of d or f bands and compounds of Pb, Bi or Po weren't tested."}, "notes": ["The remaining notes are on the crystal's structure and ground state.", "The gap in r²SCAN is typically 20 to 30% too narrow, by our tests."], "caution": "Some of these results are doubtful; see the notes after them.", "structure": {"cell": {"a": 6.168, "c": 25.366}, "sites": [["Ba", "6c", 0, 0, 0.3337], ["Ti", "3a", 0, 0, 0], ["Ti", "18f", 0.0021, 0.3681, 0.8818], ["O", "6c", 0, 0, 0.2301], ["O", "6c", 0, 0, 0.436], ["O", "18f", 0.0057, 0.2589, 0.9526], ["O", "18f", 0.0161, 0.2803, 0.138]], "relaxed_in": "r²SCAN", "starting_structure": "a guess, made by putting other elements into a known structure and scaling its cell"}, "values": {"electron_frohlich_coupling": null, "electron_polaron_binding_meV": null, "electron_polaron_mass_m_e": null, "hole_frohlich_coupling": null, "hole_polaron_binding_meV": null, "hole_polaron_mass_m_e": null, "mean_longitudinal_polar_phonon_meV": null}, "ground_state": {"method": "r²SCAN", "program": "dft", "energy_above_hull_meV_per_atom": 146, "magnetic_order": "none"}, "notes_on_the_results": {"notes": ["A vibration at Γ is imaginary, at 57i cm⁻¹, so the crystal would distort. That vibration's kinetic energy is 73% Ti, 17% O and 10% Ba. The model can't be solved with that vibration. ε∞, which doesn't depend on the vibrations, is 6.47."]}, "run_times": {"this_property": ["r²SCAN DFPT Γ-point phonons, permittivity and Born charges with their ground state (25 atoms, 81 k-points, further k-points of its own for the field's response): 70 s on 16 vCPUs (AMD EPYC).", "r²SCAN single point with band energies, 4 runs (25 atoms, 32 k-points): from 6 s (bands at 30 k-points) to 30 s (bands at 393 k-points) on 16 vCPUs (AMD EPYC), summing to 55 s.", "r²SCAN single point with band energies (25 atoms, 32 k-points, bands at 1 k-point): 8 s on 4 vCPUs (AMD EPYC).", "Together these used 34 vCPU-minutes."]}}